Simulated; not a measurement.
{"formula": "LaTiSi", "space_group": "P4/nmm", "property": "magnetic ordering temperature, exchange couplings and magnons", "method": {"name": "r²SCAN linear response, with a classical Monte Carlo", "program": "The DFT code and UppASD 6.0.2"}, "notes": ["The spins are turned slightly, with all the electrons free to relax, and the energy is mapped on E = −Σ J e·e over pairs of unit vectors, so a positive J favours parallel spins.", "The response is on a k-mesh of 216 points, with 252 empty bands and a smearing of 0.1 eV.", "The model leaves out anisotropy, which can hold a collinear order against a small gain.", "The Curie–Weiss temperature is much rougher than an ordering temperature, and can have the wrong sign where couplings compete.", "A coupling's neighbours are the number of such pairs that an atom of its first site has, on average.", "The remaining notes are on the crystal's structure and ground state.", "r²SCAN can give a metal moments that are too large, or that the real one lacks, and can choose the wrong order."], "caution": "Some of these results are doubtful; see the notes after them.", "values": {"neel_temperature_K": null, "mean_field_temperature_K": null, "curie_weiss_temperature_K": 308, "model_keeps_the_order": false, "magnon_bandwidth_meV": null, "mean_spins_with_what_they_induce_μB": {"Ti": 1.26}, "chief_couplings": [{"pair": "Ti–Ti", "distance_Å": 2.92, "neighbours": 1, "spins": "parallel", "J_meV": 58.2}, {"pair": "Ti–Ti", "distance_Å": 2.92, "neighbours": 2, "spins": "parallel", "J_meV": 34.0}, {"pair": "Ti–Ti", "distance_Å": 2.92, "neighbours": 1, "spins": "opposed", "J_meV": 13.9}, {"pair": "Ti–Ti", "distance_Å": 4.13, "neighbours": 4, "spins": "half opposed", "J_meV": -15.7}, {"pair": "Ti–Ti", "distance_Å": 5.84, "neighbours": 4, "spins": "half opposed", "J_meV": 3.0}, {"pair": "Ti–Ti", "distance_Å": 6.52, "neighbours": 4, "spins": "opposed", "J_meV": -2.1}, {"pair": "Ti–Ti", "distance_Å": 6.52, "neighbours": 4, "spins": "half opposed", "J_meV": -1.4}, {"pair": "Ti–Ti", "distance_Å": 8.75, "neighbours": 12, "spins": "25% opposed", "J_meV": {"from": -0.5, "to": 2.2}}]}, "structure": {"origin_choice": 2, "cell": {"a": 4.126, "c": 8.242}, "sites": [["La", "2c", 0.25, 0.25, 0.3477], ["Ti", "2a", 0.75, 0.25, 0], ["Si", "2c", 0.25, 0.25, 0.7932]], "relaxed_in": "r²SCAN", "starting_structure": "a calculated one from the Alexandria database"}, "ground_state": {"method": "r²SCAN", "program": "dft", "energy_above_hull_meV_per_atom": 23, "magnetic_order": "antiferromagnetic"}, "notes_on_the_results": {"notes": ["With all its spins parallel, the crystal lies 26 meV per spin above this order in r²SCAN, which is far more than in the model. So its spins don't follow the model, and none of these values can be relied on.", "In this calculation it is a metal. The moment on La (0.23 μB) counts as induced, and not as a spin.", "All of one atom's couplings add up to: Ti +124 meV. In such a sum each counts as positive where it favours this order. The model fades them out between 7 and 14 Å, and each sum is of the faded ones, though the chief couplings are given whole. Pairs that the crystal's symmetry relates have different couplings in this order, which no Heisenberg model on a rigid lattice would give. One cause may be that the order strains the cell, so that the pairs' lengths differ from those listed by up to 0.08 Å. The couplings are therefore averaged for all but the magnons, and then add up to: Ti +82.8 meV. In the model, parallel spins lie 1.6 meV per spin above this order, with the structure held.", "Cooled in UppASD, the model ends in a spiral or canted state, 1.7 meV per spin below this order. That gain is 4.0% of the cooled state's energy. In that state the Ti–Ti pairs at 2.92 Å that are parallel in this order have a mean cosine of −0.06, and the Ti–Ti pairs at 2.92 Å that are opposed in this order have a mean cosine of +1.00.", "In a classical Monte Carlo (UppASD) the cooled state orders at 100 K, against 333 K in mean field. Since that state isn't the collinear order that was calculated, neither of its temperatures is given as a value. Couplings from small turns may not hold so far from the calculated order, so they suggest only that turning some spins would lower it.", "The remaining notes are on the crystal's structure and ground state.", "In its magnetic order, a distortion shifts atoms by up to 0.03 Å, which is averaged out in the structure that is given."]}, "run_times": {"this_property": ["r²SCAN single point (24 atoms, 36 k-points, spin-polarised, light settings): 11 s on 16 vCPUs (AMD EPYC).", "r²SCAN single point with exchange couplings (24 atoms, 216 k-points, spin-polarised): 1.7 h on 32 vCPUs (AMD EPYC).", "UppASD, classical Heisenberg Monte Carlo temperature scan with the model's ground state and spin waves (8 spins and 632 couplings per cell, supercells of some thousands of spins): 1.9 min on 16 vCPUs (AMD EPYC).", "Together these used 55 vCPU-hours."]}}